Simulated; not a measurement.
{"property": "migration barrier of a dopant or an impurity", "host": "ZnSe", "host_structure": "zinc-blende", "guest": "Ag", "defect": "interstitial Ag", "charge": 1, "unpaired_electrons": 0, "choice_of_charge": "A rough first look in r²SCAN tried the charges +2, +1 and 0, and set aside +2 and 0, for which it had no lowest form that held its carriers. This one was taken as the only one left. It needn't be the stable one at a given Fermi level.", "definition": "The highest point of the lowest path that was found on which the guest can travel without end in at least one direction, counted from the defect's lowest form (a form is a relaxed local minimum), at a fixed charge and spin. As for diffusion in equilibrium, the path needn't pass through that form, though a guest that starts there has to get out of it first. The guest may take a host atom's site while that atom stays beside it (within 3.3 Å for the lowest form, unless the path has a lower one, and about 4.7 Å on the way, or 0.3 Å more in the larger cell). It leaves out the energy to form the defect, and any trapping at others.", "method": "Plane-wave PAW DFT in our DFT code, on the host's r²SCAN lattice, with the supercell fixed and all atoms free. Forms were relaxed from many starts and joined by climbing-image elastic bands, in r²SCAN at 420 eV, in 64 sites with 2×2×2 k-points. The search then went on from its low forms and hops in 128 sites with one mean-value k-point. In all it took 45 relaxations and 10 bands in r²SCAN. r²SCAN's barrier is from single points on the deciding structures, at 520 eV with 2×2×2 k-points. HSE06's adds to each of those the change from r²SCAN to HSE06 in the 64-site cell, where both relaxed the forms and the bands. HSE06 had no search of its own. The barrier has no spin polarisation. Single points at 420 eV, with the searches' k-points, then tested the lowest form and the highest saddle against r²SCAN's triplet and, if that lay under 2.5 eV above, against a start with opposite spins. Warnings about magnetism can come from those. A charged cell has a uniform background, and no correction, which would nearly cancel in a barrier. There is no zero-point, thermal, spin–orbit or added dispersion term.", "known_errors": "Against measured barriers of interstitials, r²SCAN missed 13 in covalent semiconductors, mostly silicon, by 0.11 eV on average (at worst 0.75 too low); 5 of H, Li and He in TiO₂, SnO₂ and In₂O₃ by 0.42 eV on average (at worst 1.15 too low); and 10 loosely measured ones, most in nitrides, by 0.43 eV on average (at worst 1.15 too low). HSE06 did about as well. None was of a halogen or in HfO₂, ZrO₂ or Al₂O₃, and a measured barrier can include trapping or be along a harder direction. The search can miss a lower form or path. A second one, with other random starts and twice the effort, moved 3 of 97 barriers by over 0.1 eV. VASP, on the same structures, came within 0.02 eV of 18 r²SCAN barriers of closed-shell defects in hosts with a gap, on average, and 0.11 at worst.", "migration_barrier_eV": {"r2SCAN": 0.32, "HSE06": 0.34}, "r2SCAN_barrier_is_for_travel": "in all three dimensions", "directions": {"about": "These are r²SCAN's as relaxed, and those by extent count from form A. Directions and planes are in the conventional cell, and stand for their equivalents, which together may span more dimensions than one path does. All but the lowest had a lighter search, and so are upper bounds.", "r2SCAN_barriers_by_extent_of_travel_eV": {"in all three dimensions": 0.33}}, "path": {"about": "Structures and energies here are r²SCAN's as relaxed, before the final single points, and energies count from form A. A letter stands for all of a form's copies by symmetry, and a hop may be taken either way. Up to five of the lowest forms are listed, with those on the path. Other atoms than those named may lie well off their sites.", "forms": {"A": {"r2SCAN_energy_eV": 0.0, "is": "Ag between the sites. Nearest to the guest are 4 Zn at 2.63 to 2.64 Å and 6 Se at 2.87 to 2.88 Å."}, "B": {"r2SCAN_energy_eV": 0.17, "is": "Ag between the sites. Nearest to the guest are 4 Se at 2.60 to 2.61 Å and 6 Zn at 2.88 to 2.94 Å."}}, "hops": [{"hop": 1, "between": ["A", "B"], "largest_moves": "Ag by 2.5 Å", "r2SCAN_energies_along_it_eV": [0.0, 0.1, 0.26, 0.33, 0.25, 0.18], "is_the_highest": true}], "a_sequence_of_hops_that_repeats": [1, 1], "at_the_highest_saddle": "Nearest to the guest are 3 Se at 2.53 Å and 3 Zn at 2.60 to 2.61 Å."}, "r2SCAN_as_relaxed_by_sites_in_the_supercell_eV": {"64": 0.33, "128": 0.33, "64, for the larger cell's form and saddle": 0.33}, "structures": {"about": "The cells are the host's r²SCAN ones. The atoms are those within 4.5 Å of the guest, in Å from it, as r²SCAN relaxed them. The saddle needn't lie beside the lowest form.", "space_group": "F-43m (216)", "conventional_cell_ang": [[5.666, 0.0, 0.0], [0.0, 5.666, 0.0], [0.0, 0.0, 5.666]], "supercell_ang": [[0.0, 11.332, 11.332], [11.332, 0.0, 11.332], [11.332, 11.332, 0.0]], "lowest_form": ["Ag 0.00 0.00 0.00", "Zn 1.52 -1.52 -1.52", "Zn -1.52 -1.52 1.52", "Zn 1.52 1.52 1.52", "Zn -1.52 1.52 -1.52", "Se -2.87 0.00 0.00", "Se 0.01 -2.87 0.00", "Se 0.01 0.00 2.87", "Se 0.01 0.01 -2.88", "Se 0.01 2.88 0.00", "Se 2.88 0.00 0.00"], "highest_saddle": ["Ag 0.00 0.00 0.00", "Se 2.19 0.90 -0.90", "Se -0.91 0.89 2.19", "Se -0.91 -2.19 -0.89", "Zn 0.65 2.42 0.67", "Zn 0.65 -0.67 -2.43", "Zn -2.43 -0.67 0.66", "Se 1.96 -1.97 1.97", "Zn 3.48 -0.59 0.59", "Zn 0.58 -0.59 3.49", "Zn 0.58 -3.49 0.59", "Se -0.82 3.67 -0.81", "Se -0.82 0.81 -3.67", "Zn -2.23 2.22 -2.22", "Se -3.67 0.81 -0.81"]}, "warnings_in_any_run_including_those_set_aside": {"cutoff_below_recommended": "The cutoff of 420 eV is below the recommended 500 eV.", "lost_moment": "An atom or the cell lost its initial magnetic moment.", "neb_end_point": "The last end point is roughly 0.003 eV above its minimum, with a residual force of 0.0268 eV/Å, so the barrier from this end point is underestimated."}, "run_times": ["a first look at one charge, with several r²SCAN relaxations side by side, in our DFT code (65 atoms): 825 s on 16 vCPUs (AMD EPYC).", "a stretch of the search, which is many r²SCAN relaxations and elastic bands, in our DFT code, 2 runs (65 to 129 atoms): 985 to 4,001 s each on 16 vCPUs (AMD EPYC).", "r²SCAN single point, in our DFT code, 2 runs (65 atoms): 76 to 78 s each on 16 vCPUs (AMD EPYC).", "r²SCAN single point, at the higher cutoff and on the finer mesh, in our DFT code, 3 runs (129 atoms): 154 to 259 s each on 16 vCPUs (AMD EPYC).", "relaxations in r²SCAN and then in HSE06, in our DFT code, 2 runs (65 atoms): 302 to 327 s each on 16 vCPUs (AMD EPYC).", "elastic bands in r²SCAN and then in HSE06, with their ends' relaxations, in our DFT code (65 atoms): 1,110 s on 16 vCPUs (AMD EPYC).", "HSE06 single point, in our DFT code (65 atoms): 297 s on 16 vCPUs (AMD EPYC).", "r²SCAN single points that test a closed shell against spin-polarised states, in our DFT code, 3 runs (65 to 129 atoms): 197 to 411 s each on 16 vCPUs (AMD EPYC)."]}